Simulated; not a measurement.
{"material": "amorphous SiO₂/largely crystalline HfO₂ with an oxide layer of 75% Sr and 25% Nb", "family": "dipole layers between amorphous silica and largely crystalline hafnia", "design": {"dopant": "Nb", "codopant": "Sr", "share": 75}, "added_cations_1e14_per_cm2": {"Nb": 1.81, "Sr": 5.44}, "method": "Learned potentials made this structure. NEP89 quenched the two films, and PET-MAD relaxed them, and then, with every mass set to 25 u, melted the middle of the stack at 5000 K, held it at 3200 K for 4.5 ps, cooled it to 1400 K in 9 ps and then to 100 K, and relaxed it. r²SCAN at 500 eV (PAW, Γ point, dipole correction) then relaxed it for up to 12 steps, towards 0.12 eV/Å. Atoms tagged 0 stayed where the potentials put them, and those tagged 2 moved as one body. The undoped stacks' and crystalline oxides' values were calculated beforehand in the DFT code, with the same PAW files. A threshold shift is the vacuum step of a blank, which is the same stack with a layer of HfO₂, less this stack's.", "check_against_measurements": "This method missed its check: for six elements, differences between mean shifts were 0.32 V off, where 0.25 was allowed and predicting no change gives 0.44. That supports a large change's direction, and not its size. The other quantities are unchecked. No measured shift was compared for Nb. Measured with Sr alone, in other stacks: the most negative of five caps of unknown dose (Kirsch et al., Applied Physics Letters, 2008), whose shifts were 0.25 to 0.6 V in size (Sivasubramani et al., VLSI Symposium 2007).", "limits": "There is no silicon channel, gate metal or fixed charge, and the layer was put at the interface by hand. The potentials have no explicit long-range electrostatics. PET-MAD's energies favour large dipoles more than r²SCAN's do, so it probably exaggerates differences between layers. The slab's free faces can set its gap. The melt's height is fixed by an assumed volume for each oxide, which the added thickness mostly repeats.", "note": "This is one small glass. Its step scatters from glass to glass by 0.6 to 1.2 V, depending on the layer, so only the mean of many is a prediction. A state's shares are as the DFT code divides it among the atoms, and another division would give other shares.", "zero_of_the_shifts": "The blank only adds HfO₂ to HfO₂, which should shift nothing, yet its vacuum step lies 0.26 ± 0.05 V from that of the stack with no layer, for an unknown cause. So the zero of these shifts is unsure by about that much, and those from the blank were mostly more negative than the measured ones.", "threshold_shift_of_all_cells_V": {"mean": -0.974, "standard_error": 0.083, "cells": 128, "mean_from_the_stack_with_no_layer": -0.709}, "r2SCAN": {"vacuum_step_hafnia_less_silica_eV": -1.006, "slab_gap_eV": 3.67, "highest_filled_state_shares": {"O": 0.95, "Si": 0.0, "Hf": 0.04, "Sr": 0.01, "Nb": 0.0}, "lowest_empty_state_shares": {"O": 0.31, "Si": 0.0, "Hf": 0.06, "Sr": 0.01, "Nb": 0.62}, "threshold_shift_V": -0.771, "largest_force_left_eV_per_angstrom": 0.055, "dopants": {"Nb": {"effective_coordination_number": 4.38, "oxygen_bond_angstrom": 1.913, "share_of_its_oxygens_on_Si": 0.0, "share_of_its_oxygens_on_Hf": 0.8}, "Sr": {"effective_coordination_number": 5.59, "oxygen_bond_angstrom": 2.579, "share_of_its_oxygens_on_Si": 0.63, "share_of_its_oxygens_on_Hf": 0.48}}, "Si_O_Si_bridges": 39, "oxygens_on_one_Si": 17, "O_O_bonds": 0}, "structure_from_the_learned_potentials": {"cell_angstrom": [10.5, 10.5, 30.0], "elements": "O O Si O Si Si Si O O O O Si O O O O O O O Si O Si O Si O Si Si O O Si O Si O O O O O Si O O Si O Si Si O O Si O O O O Si Si O O O Si O Si O O O O O O O O Si O Si Si O O O O O Hf O O Hf Hf Hf O O Hf O O O O O Hf O O Hf Hf Hf Hf O O O O O Hf O Hf O O O Hf O O O O O O O Hf Hf Hf Hf Hf O Hf Hf O O O O O O Hf O O Hf O O O Hf O O Hf O O O Sr O O O Sr O O Sr O O Nb O Sr O O Nb O Sr Sr", "tags": "1010111001001001011010101001001001000011101110100000010011100111011000101121211111112112222112121211112112212112222211111121211111112111122111111111111111111111111", "positions_angstrom": [[3.635, 1.271, 10.088], [4.858, 1.587, 7.768], [4.945, 6.795, 9.691], [4.294, 5.002, 6.846], [10.157, 0.648, 11.321], [2.768, 1.432, 11.488], [2.794, 4.807, 14.665], [9.667, 4.363, 6.25], [8.791, 8.791, 8.394], [2.496, 3.477, 15.517], [9.619, 6.216, 7.914], [8.195, 3.984, 6.871], [4.063, 3.313, 17.754], [8.882, 0.385, 5.299], [7.023, 5.058, 6.515], [10.14, 4.385, 10.45], [2.601, 3.229, 6.034], [1.272, 0.855, 11.158], [5.863, 1.764, 13.283], [2.325, 1.642, 6.135], [8.709, 9.789, 15.667], [7.65, 1.052, 6.145], [4.196, 5.788, 10.658], [9.894, 7.629, 8.65], [9.954, 9.631, 11.977], [5.708, 5.776, 7.103], [1.197, 8.036, 6.374], [2.31, 7.888, 13.855], [0.794, 8.129, 7.972], [0.125, 5.529, 6.82], [5.866, 7.95, 10.379], [8.999, 10.402, 8.399], [2.305, 1.253, 7.738], [1.714, 5.327, 13.482], [0.942, 1.291, 5.393], [7.701, 0.554, 7.697], [5.988, 5.991, 8.69], [3.509, 1.893, 8.645], [6.232, 9.991, 12.115], [7.955, 7.93, 12.001], [7.837, 4.206, 16.24], [0.524, 9.231, 5.522], [6.34, 8.368, 11.875], [5.795, 5.333, 14.739], [2.844, 2.977, 11.867], [8.339, 3.732, 8.468], [1.071, 6.871, 13.848], [3.242, 3.494, 8.655], [4.696, 9.592, 7.211], [5.389, 7.23, 6.441], [7.774, 2.646, 6.092], [4.857, 0.524, 6.51], [4.173, 8.086, 7.119], [7.57, 3.96, 11.043], [3.883, 7.493, 8.612], [3.593, 0.827, 5.526], [8.702, 4.012, 9.993], [4.318, 4.836, 14.062], [9.551, 8.091, 11.719], [1.544, 5.079, 7.48], [6.196, 0.616, 5.612], [5.008, 9.994, 14.467], [3.612, 0.454, 12.493], [9.976, 7.503, 10.243], [0.556, 6.672, 5.754], [9.363, 0.51, 9.863], [9.505, 1.761, 12.248], [10.387, 0.167, 5.879], [2.803, 8.039, 6.258], [2.924, 4.26, 7.25], [5.152, 0.356, 13.071], [10.269, 0.291, 7.489], [5.027, 2.812, 21.36], [8.444, 1.027, 21.931], [6.036, 4.506, 22.877], [6.179, 4.503, 19.128], [1.761, 6.252, 23.854], [4.96, 6.288, 21.219], [6.246, 4.253, 15.91], [1.458, 2.759, 20.188], [4.21, 8.093, 14.563], [10.091, 2.654, 17.285], [2.256, 9.844, 18.487], [8.419, 7.96, 21.928], [9.446, 1.004, 23.632], [0.581, 4.415, 20.879], [7.291, 2.437, 20.175], [6.034, 1.006, 22.884], [8.232, 2.754, 23.978], [3.09, 8.004, 23.815], [6.924, 6.258, 22.259], [8.772, 8.087, 17.749], [8.785, 0.904, 17.838], [1.761, 9.75, 23.858], [3.964, 8.077, 21.926], [6.924, 2.755, 22.259], [10.078, 6.474, 16.996], [8.23, 6.248, 23.974], [8.384, 5.716, 16.198], [5.996, 7.77, 18.734], [0.56, 0.968, 20.632], [0.307, 7.867, 20.549], [9.448, 4.504, 23.619], [3.876, 8.782, 16.481], [5.163, 2.435, 19.1], [3.086, 1.002, 23.805], [0.009, 2.746, 22.916], [2.95, 7.871, 20.013], [6.924, 9.756, 22.262], [8.369, 4.4, 21.808], [2.555, 6.275, 22.02], [8.23, 9.75, 23.985], [0.008, 6.252, 22.918], [0.008, 9.75, 22.927], [6.034, 8.006, 22.886], [0.721, 4.499, 24.692], [3.925, 4.484, 21.947], [4.038, 1.022, 21.939], [1.31, 6.094, 20.289], [8.293, 4.403, 19.664], [2.502, 4.52, 17.404], [9.585, 5.953, 19.136], [9.446, 8.004, 23.628], [8.829, 7.94, 19.788], [3.088, 4.506, 23.804], [8.199, 3.642, 17.729], [3.419, 1.492, 20.006], [2.528, 9.766, 21.949], [5.467, 0.934, 17.979], [7.417, 6.322, 20.297], [2.656, 7.986, 17.784], [10.024, 9.736, 19.181], [0.721, 1.004, 24.701], [8.953, 0.926, 19.906], [7.674, 9.73, 20.275], [5.319, 7.721, 12.913], [9.812, 2.82, 19.391], [1.76, 2.751, 23.852], [0.72, 7.998, 24.699], [4.977, 9.765, 21.405], [1.362, 9.629, 20.191], [2.706, 5.95, 15.827], [3.002, 4.554, 20.058], [2.579, 2.768, 22.033], [3.136, 1.088, 16.829], [0.295, 4.508, 16.899], [5.504, 6.788, 15.381], [6.83, 5.123, 13.542], [6.453, 9.43, 17.076], [1.551, 2.742, 18.168], [0.457, 0.892, 16.464], [8.114, 1.045, 14.009], [3.958, 6.172, 18.001], [0.063, 6.696, 15.051], [9.912, 9.88, 17.018], [1.488, 6.259, 18.269], [5.327, 3.852, 11.98], [10.499, 7.072, 12.585], [8.745, 3.123, 15.37], [5.32, 6.209, 19.227], [0.745, 8.389, 16.95], [9.071, 4.55, 13.142], [1.966, 4.943, 10.859]]}, "structure_after_r2SCAN": {"cell_angstrom": [10.5, 10.5, 30.0], "elements": "O O Si O Si Si Si O O O O Si O O O O O O O Si O Si O Si O Si Si O O Si O Si O O O O O Si O O Si O Si Si O O Si O O O O Si Si O O O Si O Si O O O O O O O O Si O Si Si O O O O O Hf O O Hf Hf Hf O O Hf O O O O O Hf O O Hf Hf Hf Hf O O O O O Hf O Hf O O O Hf O O O O O O O Hf Hf Hf Hf Hf O Hf Hf O O O O O O Hf O O Hf O O O Hf O O Hf O O O Sr O O O Sr O O Sr O O Nb O Sr O O Nb O Sr Sr", "tags": "1010111001001001011010101001001001000011101110100000010011100111011000101121211111112112222112121211112112212112222211111121211111112111122111111111111111111111111", "positions_angstrom": [[3.593, 1.248, 10.082], [4.858, 1.587, 7.768], [4.896, 6.73, 9.688], [4.294, 5.002, 6.846], [10.09, 0.552, 11.342], [2.69, 1.303, 11.477], [2.521, 4.511, 14.618], [9.667, 4.363, 6.25], [8.791, 8.791, 8.394], [2.164, 3.167, 15.424], [9.619, 6.216, 7.914], [8.195, 3.984, 6.871], [3.612, 2.964, 17.735], [8.882, 0.385, 5.299], [7.023, 5.058, 6.515], [10.123, 4.286, 10.443], [2.601, 3.229, 6.034], [1.206, 0.706, 11.146], [5.707, 1.579, 13.349], [2.325, 1.642, 6.135], [8.327, 9.428, 15.618], [7.65, 1.052, 6.145], [4.142, 5.679, 10.602], [9.894, 7.629, 8.65], [9.81, 9.533, 11.984], [5.708, 5.776, 7.103], [1.197, 8.036, 6.374], [2.076, 7.639, 13.912], [0.794, 8.129, 7.972], [0.125, 5.529, 6.82], [5.764, 7.881, 10.437], [8.999, 10.402, 8.399], [2.305, 1.253, 7.738], [1.48, 5.094, 13.428], [0.942, 1.291, 5.393], [7.701, 0.554, 7.697], [5.988, 5.991, 8.69], [3.509, 1.893, 8.645], [6.147, 9.82, 12.266], [7.846, 7.779, 12.025], [7.461, 3.857, 16.189], [0.524, 9.231, 5.522], [6.231, 8.21, 11.948], [5.498, 5.077, 14.728], [2.745, 2.833, 11.908], [8.339, 3.732, 8.468], [0.841, 6.611, 13.861], [3.242, 3.494, 8.655], [4.696, 9.592, 7.211], [5.389, 7.23, 6.441], [7.774, 2.646, 6.092], [4.857, 0.524, 6.51], [4.173, 8.086, 7.119], [7.535, 3.866, 11.056], [3.883, 7.493, 8.612], [3.593, 0.827, 5.526], [8.675, 3.942, 10.014], [4.041, 4.6, 14.016], [9.436, 7.981, 11.718], [1.544, 5.079, 7.48], [6.196, 0.616, 5.612], [4.737, 9.788, 14.513], [3.512, 0.267, 12.438], [9.918, 7.462, 10.241], [0.556, 6.672, 5.754], [9.322, 0.489, 9.871], [9.448, 1.644, 12.293], [10.387, 0.167, 5.879], [2.803, 8.039, 6.258], [2.924, 4.26, 7.25], [4.99, 0.175, 13.145], [10.269, 0.291, 7.489], [4.536, 2.454, 21.331], [7.948, 0.663, 21.893], [5.539, 4.146, 22.841], [5.752, 4.142, 19.074], [1.264, 5.892, 23.818], [4.478, 5.93, 21.158], [5.873, 3.953, 15.881], [0.975, 2.404, 20.154], [3.981, 7.867, 14.557], [9.665, 2.301, 17.247], [1.775, 9.498, 18.432], [7.923, 7.604, 21.888], [8.949, 0.643, 23.596], [0.074, 4.078, 20.819], [6.818, 2.083, 20.143], [5.537, 0.645, 22.848], [7.735, 2.393, 23.942], [2.593, 7.644, 23.779], [6.427, 5.898, 22.223], [8.367, 7.732, 17.696], [8.328, 0.541, 17.8], [1.264, 9.389, 23.821], [3.469, 7.716, 21.892], [6.427, 2.394, 22.223], [9.68, 6.136, 16.945], [7.733, 5.887, 23.938], [8.056, 5.345, 16.049], [5.631, 7.398, 18.648], [0.085, 0.601, 20.607], [-0.173, 7.501, 20.524], [8.951, 4.144, 23.583], [3.505, 8.473, 16.471], [4.688, 2.098, 19.102], [2.589, 0.641, 23.769], [-0.488, 2.385, 22.879], [2.459, 7.546, 19.977], [6.427, 9.395, 22.226], [7.874, 4.036, 21.78], [2.068, 5.92, 21.984], [7.732, 9.389, 23.948], [-0.489, 5.891, 22.882], [-0.489, 9.389, 22.891], [5.536, 7.645, 22.85], [0.224, 4.138, 24.655], [3.424, 4.126, 21.912], [3.539, 0.655, 21.912], [0.847, 5.74, 20.234], [7.86, 4.042, 19.637], [2.072, 4.175, 17.344], [9.121, 5.605, 19.062], [8.949, 7.644, 23.591], [8.362, 7.575, 19.742], [2.591, 4.145, 23.767], [7.794, 3.335, 17.692], [2.93, 1.127, 19.987], [2.038, 9.403, 21.92], [5.002, 0.6, 18.0], [6.957, 5.951, 20.272], [2.239, 7.654, 17.732], [9.556, 9.369, 19.15], [0.224, 0.644, 24.665], [8.49, 0.563, 19.875], [7.195, 9.369, 20.229], [5.184, 7.542, 12.954], [9.356, 2.446, 19.362], [1.263, 2.39, 23.816], [0.223, 7.638, 24.663], [4.486, 9.401, 21.368], [0.892, 9.264, 20.146], [2.377, 5.62, 15.81], [2.501, 4.175, 20.036], [2.084, 2.412, 22.004], [2.716, 0.745, 16.799], [-0.095, 4.151, 16.849], [5.194, 6.519, 15.398], [6.571, 4.896, 13.561], [6.08, 9.18, 17.09], [1.107, 2.382, 18.132], [0.018, 0.555, 16.417], [7.977, 0.724, 13.913], [3.5, 5.823, 18.037], [-0.237, 6.305, 14.988], [9.496, 9.531, 16.987], [1.046, 5.93, 18.206], [5.247, 3.648, 11.933], [10.346, 6.948, 12.584], [8.386, 2.757, 15.369], [4.932, 5.86, 19.177], [0.335, 8.04, 16.867], [8.891, 4.414, 13.31], [1.91, 4.825, 10.89]]}, "run_times": ["melt and quench of 2 cells with the learned potential PET-MAD, 64 runs (163 atoms): 3,030 to 8,620 s each on 4 vCPUs (AMD EPYC, Intel Xeon).", "r²SCAN relaxation, 128 runs (163 atoms): 146 to 1,236 s each on 16 vCPUs (AMD EPYC, Intel Xeon).", "HSE06 single point, 4 runs (163 atoms): 432 to 804 s each on 16 vCPUs (AMD EPYC)."]}